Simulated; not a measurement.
{"formula": "MnF2", "space_group": "Fm-3m", "property": "refractive index and optical absorption", "method": {"name": "r²SCAN+U by independent particles, moved to HSE06's gap, without excitons, local fields, phonons or spin–orbit coupling", "program": "dft", "known_error": "We have no test on magnets, and in our tests on 54 other crystals with direct gaps over 1.2 eV, it missed the refractive index measured below the gap by 3% on average."}, "notes": ["In a magnet one shift for all transitions is crude, and those within an ion's own shell, which colour many such crystals, are missing. Its magnetic order, with its orbitals, has less symmetry than the given structure, and so adds to any difference between polarisations. Domains, or warmth, would average that part out.", "The onsets share the error of HSE06's gap. We have no test on such salts of divalent manganese, and in our tests on ten ionic halides without moments, to which it gave 4 to 6 eV, HSE06 was 1.1 to 2.6 eV narrower than the measured band gap.", "The remaining notes are on the crystal's structure and ground state.", "In our tests on five chlorides and bromides, the gap in r²SCAN with a U was up to 1.5 eV too narrow. We have tested no fluoride, whose gap may be several eV too narrow.", "r²SCAN+U can choose the wrong magnetic order, or give one to a crystal that really has none."], "caution": "The crystal's structure or ground state is in some doubt; see the notes after the results.", "values": {"refractive_index_at_long_wavelengths": 1.55, "electronic_permittivity": 2.39, "refractive_index_at_589_nm": 1.56, "abbe_number": 74, "onset_of_direct_absorption_at_1_per_μm_eV": 6.37, "onset_above_band_gap_eV": 1.07, "onset_of_direct_absorption_at_10_per_μm_eV": 7.7, "direct_absorption_at_589_nm_per_μm": 0, "efficiency_of_an_ideal_solar_cell_0.5_μm_thick_by_direct_absorption_percent": 0.0}, "measured": ["Measured on MnF2 (rutile, P42/mnm): electronic permittivity 2.25 (single crystal, along c, infrared reflectivity).", "Measured on MnF2 (P42/mnm): refractive index 1.4 (single crystal, at 6000 nm).", "Measured on MnF2 (rutile, P42/mnm): refractive index 1.476 (single crystal)."], "structure": {"cell": {"a": 5.173}, "sites": [["Mn", "4a", 0, 0, 0], ["F", "8c", 0.25, 0.25, 0.25]], "relaxed_in": "r²SCAN+U (U = 1.7 eV on Mn)", "starting_structure": "a calculated one from the Alexandria database"}, "ground_state": {"method": "r²SCAN+U", "program": "dft", "energy_above_hull_meV_per_atom": 27, "magnetic_order": "antiferromagnetic"}, "notes_on_the_results": {"notes": ["Every transition is moved up by 1.19 eV, which makes the least direct gap 5.30 eV, as in HSE06. That is also its band gap.", "The transition across r²SCAN+U's least direct gap is forbidden or nearly so: its Kane energy 2|p|²/m is under 0.01 eV. The first transition at that point whose mean Kane energy is 1 eV or more lies 2.79 eV higher.", "Direct absorption that is under 1 per μm, but can still matter in a thick piece, begins at the least direct gap of 5.30 eV.", "The polarisations' onsets lie close together: their spread, from where one reaches 1 per μm to where all do, is 0.01 eV.", "Up to 12 eV, the mean ε₂, smoothed by 0.1 eV, has peaks of 1.1 at 8.2 eV and 2.5 at 10.8 eV.", "The remaining notes are on the crystal's structure and ground state.", "The crystal lies 27 meV per atom above another structure of this formula, a measured one (COD 9007535) in space group P4_2/mnm."]}, "run_times": {"this_property": ["HSE06 single point with band energies (12 atoms, 75 k-points, bands at 4 k-points, spin-polarised): 21 s on 16 vCPUs (AMD EPYC).", "r²SCAN+U single point with independent-particle optics (12 atoms, 432 k-points, 111 bands, k·p interpolation between the k-points, spin-polarised): 2.1 min on 4 vCPUs (AMD EPYC).", "r²SCAN+U single point with independent-particle optics (12 atoms, 432 k-points, 1 k-point for the optics, 40 empty bands, spin-polarised): 35 s on 4 vCPUs (AMD EPYC).", "Together these used 16 vCPU-minutes."]}}